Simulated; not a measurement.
{"material": "amorphous In₂O₃", "defect": "Ga in place of In", "method": "These results are calculated by density functional theory, in the hybrid HSE06 unless a key names another functional. The film is modelled by 6 periodic cells, with no surface, which were chosen from 8 for a low energy and a wide gap. First the learned potential PET-MAD-S 1.6 quenched them from the melt at about 60 K/ps, with springs to keep hot anions from pairing. r²SCAN then aged each by keeping whichever of over 100 local disturbances lowered it, and r²SCAN+rVV10 relaxed it to zero stress. Plain r²SCAN then relaxed its atoms once more. Each site is a random In atom of a cell. The film only relaxes about the defect, and isn't melted or annealed with it, so an impurity that was there during growth may be bonded otherwise. Our plane-wave PAW DFT code relaxed each charge at fixed volume and spin, first in r²SCAN (500 eV) from distorted starts and from the neighbouring charges' structures, and then in HSE06 (450 eV) from the best of those, at the k-point (¼, ¼, ¼), with Γ too for the band edges. Spin–orbit coupling and zero-point motion are left out. Charged cells have Kumagai and Oba's correction, and vertical levels that of Gake et al., both in our own code, with the film's dielectric constants from perturbation theory in r²SCAN, at Γ in one to three of its cells.", "known_error": "In our tests, mostly on vacancies, H and main-group guests in oxides and nitrides, a site's thermodynamic level in HSE06 moved by 0.05 eV in VASP at the same structures (root mean square), by 0.2 in a cell four times as large, and by 0.2 with 60% more starts, which moved a mean of six sites by 0.1. Most hardly moved, and a few by 1 eV or more. Those starts moved HSE06's vertical levels by 0.4 eV, and formation energies in both HSE06 and r²SCAN by 0.2, apart from two sites in Si₃N₄. Where we compared them, HSE06's gaps of such cells lay from about 1.5 eV under measured ones (SiO₂ and AlN) to about 1 over (Nb₂O₅), so whether a level near an edge is in a real film's gap isn't settled.", "check_against_measurements": "In HSE06, eleven vertical levels in amorphous oxides were 0.9 eV from measured absorption, photoemission and detrapping energies (root mean square), which misses our bar of 0.6, though an absorption also has the attraction that these leave out. The error in a change was 1.2 eV, against 2.1 for predicting none. HSE06's thermodynamic levels in two silicate glasses failed against redox potentials in melts: under 80% of pairs were in order, and changes were worse than predicting none. A melt compensates each charge and these cells don't, and the errors follow the defect's charge, by about 1 eV for each unit.", "definitions": "A level is the Fermi level at which two relaxed charges are equal in energy, whatever barrier lies between them. A vertical level keeps the atoms of its first charge, and has no attraction between electron and hole. Each method's edges are its own highest filled and lowest empty levels of the same cell with nothing added. They can be tail states, and they and the film's own traps can lie on the miscoordinated atoms that a fast quench leaves. U is the level at which a charge gains an electron less that at which it loses one. It is given only at sites where every carrier is on or beside the defect, and the spin on the Ga changes in both steps with no bond between anions made or broken, so its mean needn't be the difference of the mean levels. A carrier counts as spread if under about half of it lies in a sphere of 15 atoms' volume. So small a cell can't hold a shallow, hydrogen-like state. A state with no unpaired electron is spin-restricted. Each method has its own state of each charge, which is the lowest that it found, except that one with a spread carrier has to be 0.7 eV lower to count, and one with a carrier trapped elsewhere 0.5 eV. Charges that weren't tried can be lower, as the film itself can trap further carriers. A bond is any contact within 0.45 Å of the covalent radii's sum that no third atom bridges at over 80°. Formation energies have the Fermi level at the method's own valence edge, and exchange atoms with α-Ga and tetragonal In. They leave out what the glass itself gained, where undoing the defect shows a gain. If the Ga held all the change, its formal valence would be the charge plus 3. An atom's spin or share is that in its Voronoi cell.", "charges_tried": ["+1", "0", "−1", "−2"], "site": "1 of 6", "place_angstrom": [1.3, 7.07, 5.53], "bonds_of_the_In_that_was_there_in_r2scan": "O at 2.11, O at 2.15, O at 2.16, O at 2.17, O at 2.29 Å", "the_host_cells_atoms_by_number_of_bonds_in_r2scan": {"In": {"5": 13, "6": 28, "7": 1}, "O": {"3": 12, "4": 51}}, "structure_before_relaxing_made_from_the_r2scan_host": {"lattice_angstrom": [[11.032, 0.12, -0.12], [0.121, 11.403, -0.137], [-0.122, -0.139, 10.785]], "positions_angstrom": {"In1": [1.84, 6.7, 9.29], "In2": [9.65, 4.87, 6.31], "In3": [7.88, 2.33, 7.94], "In4": [6.54, 10.0, 7.52], "In5": [6.27, 4.1, 5.9], "In6": [9.14, 10.82, 5.7], "In7": [10.49, 5.0, 2.98], "In8": [1.48, 9.78, 8.03], "In9": [4.71, 3.44, 9.56], "In10": [9.07, 2.32, 4.21], "In11": [7.63, 8.54, 10.56], "In12": [3.9, 9.38, 10.35], "In13": [7.4, 5.58, 8.67], "In14": [5.98, 8.79, 2.44], "In15": [9.4, 11.39, 9.0], "In16": [10.43, 6.89, 0.0], "In17": [6.09, 0.4, -0.04], "In18": [8.51, 10.86, 2.52], "In19": [4.2, 5.75, 4.13], "In20": [5.63, 0.68, 4.68], "In21": [3.38, 11.33, 2.55], "In22": [8.11, 2.72, 0.98], "In23": [0.84, 10.87, 4.02], "In24": [10.73, 3.53, 9.24], "In25": [0.56, 1.65, 6.93], "In26": [2.47, 4.25, 6.71], "In27": [9.64, 7.98, 3.02], "In28": [0.61, 9.61, 0.47], "In29": [5.18, 3.11, 2.17], "In30": [4.46, 6.92, 7.6], "In31": [0.08, 1.75, 1.26], "In32": [7.37, 5.61, 2.56], "In33": [3.83, 9.44, 5.34], "In34": [2.07, 2.82, 3.87], "In35": [2.38, 7.63, 2.38], "In36": [2.73, 0.99, 10.05], "In37": [7.23, 7.51, 5.22], "In38": [3.84, 1.33, 7.13], "In39": [9.63, 8.28, 7.76], "In40": [2.28, 4.39, 0.65], "In41": [5.04, 6.34, 0.45], "O42": [11.32, 8.32, 9.04], "O43": [1.25, 2.34, 10.48], "O44": [8.19, 3.18, 5.94], "O45": [7.68, 1.35, 9.94], "O46": [2.03, 0.44, 7.96], "O47": [2.35, 4.81, 4.66], "O48": [10.49, 6.82, 6.45], "O49": [4.59, 5.3, 6.25], "O50": [3.22, 8.25, 8.75], "O51": [1.77, 9.74, 2.3], "O52": [2.76, 11.08, 4.61], "O53": [3.21, 3.07, 8.21], "O54": [5.43, 2.2, 6.05], "O55": [7.74, 0.29, 7.35], "O56": [4.25, 8.27, 1.21], "O57": [9.4, 1.28, 2.34], "O58": [3.17, 7.62, 4.33], "O59": [4.07, -0.02, 0.77], "O60": [2.27, 2.23, 5.83], "O61": [5.77, 9.8, 9.49], "O62": [5.76, 6.7, 9.25], "O63": [0.51, 6.91, 3.53], "O64": [2.31, 6.27, 7.27], "O65": [6.32, 3.76, 8.32], "O66": [4.71, 1.2, 9.24], "O67": [3.56, 5.47, -0.8], "O68": [9.75, 8.83, 0.98], "O69": [7.11, 10.25, 1.09], "O70": [8.75, 7.01, 9.4], "O71": [9.45, 6.16, 1.63], "O72": [8.15, 9.0, 6.35], "O73": [1.39, 7.55, 0.58], "O74": [6.29, 4.51, 0.84], "O75": [9.89, 3.36, 0.29], "O76": [3.86, 2.96, 0.55], "O77": [7.71, 0.51, 4.41], "O78": [5.44, 8.33, 6.4], "O79": [8.49, 3.82, 2.78], "O80": [10.48, 10.32, 7.35], "O81": [6.51, 1.6, 1.68], "O82": [0.45, 3.77, 7.38], "O83": [7.8, 9.0, 3.48], "O84": [1.85, 9.01, 6.16], "O85": [5.81, 4.33, 3.77], "O86": [10.61, 3.81, 4.65], "O87": [10.48, 0.92, 5.24], "O88": [7.49, 5.86, 6.55], "O89": [0.61, 5.17, 10.15], "O90": [10.02, 1.73, 8.23], "O91": [4.06, 1.83, 3.42], "O92": [5.01, 10.98, 6.34], "O93": [8.71, 6.36, 4.12], "O94": [8.34, 9.6, 8.96], "O95": [6.86, 7.3, 1.11], "O96": [2.03, 10.34, 10.03], "O97": [5.9, 6.99, 3.65], "O98": [10.11, 9.96, 3.85], "O99": [1.35, 1.07, 2.79], "O100": [1.04, 3.75, 2.24], "O101": [5.05, 10.3, 3.54], "O102": [3.52, 5.69, 2.01], "O103": [8.98, 4.29, 8.34], "O104": [10.66, 11.5, -0.05], "Ga105": [1.3, 7.07, 5.53]}}, "gap_in_hse06_ev": 2.2, "gap_in_r2scan_ev": 1.18, "levels": [{"charges": "+1/0", "above_valence_edge_in_hse06_ev": 0.52, "below_conduction_edge_in_hse06_ev": 1.68, "above_valence_edge_in_r2scan_ev": -0.14, "notes_on_hse06": ["Here the spin changes on the atoms beside the Ga, and hardly on the Ga itself."]}, {"charges": "0/−1", "above_valence_edge_in_hse06_ev": null, "below_conduction_edge_in_hse06_ev": null, "notes_on_hse06": ["Here there is no value, as a carrier is spread over the cell at charge −1."]}, {"charges": "−1/−2", "above_valence_edge_in_hse06_ev": null, "below_conduction_edge_in_hse06_ev": null, "notes_on_hse06": ["Here there is no value, as a carrier is spread over the cell at charge −1 and −2."]}], "vertical_levels": [{"from_charge": "+1", "to_charge": "0", "above_valence_edge_in_hse06_ev": 2.24, "below_conduction_edge_in_hse06_ev": -0.04, "notes_on_hse06": ["Here it lies within the conduction band."]}], "states_in_hse06": [{"charge": "+1", "unpaired_electrons": 1, "carriers": "on or beside the defect", "lowest_of_the_charges_tried_at_fermi_levels": "below 0.52 eV", "formation_energy_in_r2scan_ev": -0.13, "correction_included_in_hse06_ev": 0.04, "bonds_of_the_added_Ga": "O at 1.83, O at 1.85, O at 1.88, O at 1.97 Å", "atoms_with_most_spin": [{"atom": "O48", "spin": 0.86, "from_the_added_atom_angstrom": 2.7, "bonds": "In at 2.16, In at 2.18 Å"}], "other_minima": [{"uncorrected_energy_over_this_in_hse06_ev": -0.1, "unpaired_electrons": 1, "carriers": "some trapped elsewhere in the film"}], "unpaired_electrons_tried_in_either_method": [1], "starts": {"HSE06": 3, "r²SCAN": 18}, "largest_force_ev_per_angstrom": 0.013, "relaxed_positions_of_atoms_that_moved_over_0.15_angstrom": {"In5": [6.08, 4.16, 6.03], "In7": [11.31, 5.18, 3.34], "In10": [8.95, 2.39, 4.14], "In11": [7.78, 8.39, 10.74], "In12": [3.94, 9.26, 10.25], "In13": [7.45, 5.52, 8.83], "In16": [10.48, 6.68, 0.27], "In27": [9.7, 7.96, 3.24], "In30": [4.85, 6.9, 7.67], "In32": [7.53, 5.64, 2.88], "In34": [2.3, 2.63, 3.8], "In35": [2.54, 7.72, 2.33], "In37": [7.17, 7.61, 5.35], "In39": [9.59, 8.35, 7.96], "O44": [8.08, 3.3, 5.91], "O47": [2.28, 4.69, 4.5], "O48": [10.24, 6.83, 6.55], "O49": [4.31, 5.39, 6.31], "O50": [3.36, 7.99, 8.69], "O53": [3.25, 3.22, 8.17], "O62": [5.95, 6.79, 9.47], "O63": [0.61, 7.11, 3.98], "O64": [1.69, 6.28, 7.04], "O68": [9.82, 8.67, 1.1], "O70": [8.88, 6.91, 9.6], "O71": [9.82, 6.06, 2.1], "O74": [6.18, 4.32, 0.51], "O79": [7.99, 3.67, 2.73], "O85": [5.63, 4.32, 3.84], "O86": [10.45, 3.84, 4.58], "O88": [6.92, 6.06, 6.82], "O91": [4.19, 1.71, 3.39], "O93": [8.69, 6.41, 4.5], "O94": [8.34, 9.58, 9.15], "O95": [7.0, 7.08, 1.31], "O100": [1.18, 3.67, 2.22], "Ga105": [1.6, 7.37, 5.55]}}, {"charge": "0", "unpaired_electrons": 0, "lowest_of_the_charges_tried_at_fermi_levels": "above 0.52 eV", "formation_energy_in_r2scan_ev": -0.27, "bonds_of_the_added_Ga": "O at 1.84, O at 1.89, O at 1.90, O at 1.91 Å", "unpaired_electrons_tried_in_either_method": [0], "starts": {"HSE06": 2, "r²SCAN": 10}, "largest_force_ev_per_angstrom": 0.006, "relaxed_positions_of_atoms_that_moved_over_0.15_angstrom": {"In2": [9.48, 5.01, 6.24], "In7": [11.35, 5.21, 3.38], "In10": [8.98, 2.44, 4.14], "In11": [7.82, 8.47, 10.72], "In16": [10.46, 6.72, 0.23], "In27": [9.77, 8.01, 3.24], "In32": [7.67, 5.71, 2.75], "In34": [2.36, 2.66, 3.78], "In35": [2.57, 7.75, 2.32], "In39": [9.61, 8.34, 7.9], "O47": [2.3, 4.69, 4.52], "O48": [10.46, 6.94, 6.6], "O56": [4.41, 8.26, 1.15], "O58": [3.4, 7.73, 4.18], "O63": [0.65, 7.11, 4.1], "O64": [2.15, 6.31, 7.17], "O68": [9.84, 8.69, 1.1], "O70": [8.83, 6.93, 9.57], "O71": [9.87, 6.08, 2.07], "O74": [6.18, 4.33, 0.45], "O79": [7.95, 3.71, 2.72], "O85": [5.51, 4.23, 3.85], "O86": [10.37, 3.96, 4.63], "O91": [4.19, 1.67, 3.35], "O93": [8.76, 6.48, 4.39], "O95": [7.01, 7.12, 1.18], "O97": [6.03, 6.89, 3.69], "O100": [1.19, 3.69, 2.24], "Ga105": [1.08, 7.29, 5.95]}}, {"charge": "−1", "unpaired_electrons": 1, "carriers": "some spread over the cell", "bonds_of_the_added_Ga": "O at 1.84, O at 1.89, O at 1.90, O at 1.91 Å", "atoms_with_most_spin": [{"atom": "In32", "spin": 0.02, "from_the_added_atom_angstrom": 5.7, "bonds": "O at 2.02, O at 2.12, O at 2.21, O at 2.22, O at 2.33 Å"}], "unpaired_electrons_tried_in_either_method": [1], "starts": {"HSE06": 2, "r²SCAN": 17}, "largest_force_ev_per_angstrom": 0.006, "relaxed_positions_of_atoms_that_moved_over_0.15_angstrom": {"In2": [9.49, 5.01, 6.24], "In7": [11.35, 5.21, 3.37], "In10": [8.98, 2.43, 4.14], "In11": [7.82, 8.46, 10.72], "In16": [10.45, 6.71, 0.23], "In22": [8.06, 2.76, 0.84], "In27": [9.77, 8.0, 3.24], "In32": [7.67, 5.71, 2.75], "In34": [2.36, 2.65, 3.78], "In35": [2.56, 7.74, 2.33], "In39": [9.61, 8.34, 7.9], "O47": [2.3, 4.69, 4.52], "O48": [10.47, 6.94, 6.6], "O56": [4.4, 8.26, 1.16], "O58": [3.4, 7.72, 4.19], "O63": [0.66, 7.11, 4.09], "O64": [2.15, 6.31, 7.17], "O68": [9.83, 8.69, 1.1], "O70": [8.84, 6.93, 9.56], "O71": [9.87, 6.08, 2.07], "O74": [6.19, 4.31, 0.45], "O79": [7.95, 3.71, 2.72], "O85": [5.52, 4.22, 3.85], "O86": [10.38, 3.96, 4.63], "O91": [4.2, 1.67, 3.36], "O93": [8.76, 6.47, 4.4], "O95": [7.01, 7.12, 1.19], "O97": [6.03, 6.88, 3.69], "O100": [1.19, 3.68, 2.23], "Ga105": [1.09, 7.29, 5.94]}}, {"charge": "−2", "unpaired_electrons": 0, "carriers": "some spread over the cell", "bonds_of_the_added_Ga": "O at 1.84, O at 1.89, O at 1.90, O at 1.92 Å", "other_minima": [{"uncorrected_energy_over_this_in_hse06_ev": 0.24, "unpaired_electrons": 0}], "unpaired_electrons_tried_in_either_method": [0, 2], "starts": {"HSE06": 2, "r²SCAN": 31}, "largest_force_ev_per_angstrom": 0.035, "relaxed_positions_of_atoms_that_moved_over_0.15_angstrom": {"In2": [9.49, 5.02, 6.23], "In7": [11.35, 5.21, 3.37], "In10": [8.98, 2.43, 4.13], "In11": [7.82, 8.47, 10.72], "In16": [10.45, 6.7, 0.23], "In21": [3.44, 11.2, 2.53], "In22": [8.05, 2.77, 0.84], "In23": [0.81, 10.98, 3.91], "In27": [9.77, 8.01, 3.25], "In32": [7.67, 5.71, 2.75], "In34": [2.37, 2.65, 3.78], "In35": [2.54, 7.73, 2.34], "In39": [9.61, 8.34, 7.9], "O47": [2.3, 4.69, 4.52], "O48": [10.47, 6.94, 6.59], "O58": [3.4, 7.72, 4.2], "O63": [0.66, 7.11, 4.07], "O64": [2.15, 6.32, 7.17], "O68": [9.83, 8.69, 1.1], "O70": [8.84, 6.93, 9.55], "O71": [9.86, 6.07, 2.08], "O74": [6.2, 4.31, 0.45], "O79": [7.95, 3.7, 2.72], "O85": [5.51, 4.21, 3.86], "O86": [10.38, 3.96, 4.62], "O91": [4.2, 1.66, 3.36], "O93": [8.77, 6.46, 4.4], "O95": [7.01, 7.12, 1.18], "O97": [6.03, 6.87, 3.69], "O100": [1.18, 3.67, 2.23], "Ga105": [1.09, 7.3, 5.93]}}]}